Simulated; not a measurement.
{"material": "amorphous B₅₁P₂₁Zr₁₈Li₁₀ oxide", "family": "silicate glasses and oxynitrides", "design": {"base": "B", "second": "Li", "second_percent": 10, "third": "P", "third_percent": 21, "fourth": "Zr", "fourth_percent": 18, "nitrogen": 0}, "nominal_atomic_percent": {"B": 18.89, "Li": 3.7, "O": 62.96, "P": 7.78, "Zr": 6.67}, "method": "One cell of this glass, which learned potentials quenched from the melt and DFT then relaxed. One cell's values scatter about the glass's. Springs kept the hot anions from pairing. So fast a quench leaves more disorder than a real glass has, and the composition may really crystallise or unmix. VASP then calculated the cells in r²SCAN+rVV10 at one k-point, without spin. A cell counts as relaxed if no force is over 0.15 eV/Å. A learned potential proposes how the ions follow a strain or a field, and directions in which it slides are pinned. That can leave one cell's modulus a fifth too high. The moduli are Voigt's averages, an upper bound. Neighbours are counted within 1.32 times the cation's usual distance to its three nearest anions, and their means are over the cations. The mean bond length averages each kind of bond's median. The formation energy is from the elements' crystals and molecules, whose runs had their own cutoff and k-meshes, with no correction. The electrons' responses are plain r²SCAN's. The spectrum is of independent electrons on a finer mesh, with the empty bands raised by HSE06's shift. Tauc's line is fitted where α is 30,000 to 200,000 per cm, and no gap is given where it ends well below the cells' lowest transitions. The index is at 633 nm, from ε∞ in a finite field, with that spectrum's dispersion.", "check_against_measurements": {"summary": "Against measurements on dense films and bulk glasses of oxides and oxynitrides, this method's mean error, and its root-mean-square error in a change, were: density 1% low and 5% (45 cases); Young's modulus 18% low and 21% (29 cases); index 1% high and 3% (34 cases); dielectric constant κ 3% low and 37% (76 cases); Tauc gap 13% low and 23% (31 cases, and 1 with no value). Over amorphous materials of all sorts, they were 1% high and 2% for 50 bond lengths, and 1% high and 13% for 53 coordination numbers. No formation energy or thermal conductivity was compared.", "properties": {"density": {"bar": "met", "least_change_taken_as_resolved": "12%"}, "Young's modulus": {"bar": "missed, with an error in a change of 21% (23% among films), against a bar of 11% and 64% for predicting no change", "least_change_taken_as_resolved": "26%"}, "refractive index": {"bar": "missed, with an error in a change of 4.1% among films, against a bar of 3.5% and 19% for predicting no change", "least_change_taken_as_resolved": "7%"}, "dielectric constant κ": {"bar": "missed, with an error in a change of 37% (45% among films), against a bar of 15% and 90% for predicting no change", "least_change_taken_as_resolved": "57%"}, "Tauc gap": {"bar": "missed, with an error in a change of 23%, against a bar of 9% and 39% for predicting no change", "least_change_taken_as_resolved": "26%"}, "mean bond length": {"bar": "missed, with an error in a change of 2.7% among films, against a bar of 2% and 22% for predicting no change", "least_change_taken_as_resolved": "4%"}, "mean coordination number": {"bar": "missed, with an error in a change of 13% (15% among films), against a bar of 10% and 69% for predicting no change", "least_change_taken_as_resolved": "17%"}}}, "atoms_in_the_cell": {"B": 19, "Li": 4, "O": 62, "P": 7, "Zr": 7}, "density_g_per_cm3": 3.077, "youngs_modulus_gpa": 82.658, "mean_coordination": 3.946, "mean_bond_length_angstrom": 1.682, "formation_energy_ev_per_atom": -2.751, "static_dielectric_constant": 7.85, "refractive_index": 1.702, "tauc_gap_ev": 6.134, "bulk_modulus_gpa": 62.414, "shear_modulus_gpa": 32.306, "electronic_dielectric_constant": 2.843, "hse06_gap_between_levels_at_gamma_ev": 5.988, "failures": [], "structure_from_the_learned_potential": {"cubic_cell_side_angstrom": 10.378, "positions_angstrom": {"B": [[3.449, 7.412, 10.374], [7.136, 8.733, 1.611], [3.334, 8.03, 2.3], [1.041, 7.042, 2.331], [3.891, 5.159, 9.197], [3.96, 1.152, 10.27], [0.125, 6.563, 7.681], [6.236, 5.147, 10.016], [0.318, 0.935, 1.244], [2.576, 4.294, 1.681], [9.989, 10.04, 9.695], [4.573, 1.478, 3.764], [1.936, 1.127, 3.409], [6.363, 3.239, 3.683], [9.691, 7.99, 3.919], [4.861, 5.137, 1.795], [1.537, 4.29, 4.075], [2.826, 9.585, 0.58], [2.905, 2.918, 9.138]], "Li": [[9.001, 2.189, 9.72], [7.588, 5.526, 2.024], [8.635, 10.156, 7.697], [1.986, 4.029, 6.886]], "O": [[2.259, 7.247, 2.94], [3.166, 1.605, 3.463], [7.454, 3.557, 2.911], [9.793, 1.923, 1.015], [8.226, 3.821, 7.127], [2.909, 8.613, 9.994], [5.099, 2.874, 7.179], [2.434, 4.568, 3.028], [10.05, 0.669, 8.754], [10.281, 7.082, 3.143], [0.12, 2.813, 6.736], [1.568, 3.884, 0.901], [5.256, 4.885, 9.054], [2.845, 2.038, 6.443], [3.981, 7.288, 1.241], [5.656, 9.055, 5.231], [4.897, 1.367, 5.189], [7.49, 6.319, 6.508], [3.994, 2.417, 9.804], [7.693, 8.777, 6.739], [4.516, 0.451, 7.44], [9.261, 4.732, 1.461], [3.801, 4.534, 1.147], [0.08, 5.197, 7.058], [2.431, 7.623, 5.506], [6.227, 7.816, 8.821], [5.046, 0.152, 3.196], [9.212, 8.992, 9.398], [2.811, 0.516, 0.168], [9.761, 7.48, 6.793], [5.353, 2.501, 3.158], [4.926, 5.494, 3.084], [2.943, 4.257, 8.732], [0.351, 3.709, 3.887], [1.507, 7.055, 7.753], [6.399, 3.719, 4.958], [3.447, 6.379, 9.509], [0.27, 10.143, 0.537], [7.188, 9.899, 0.862], [1.212, 0.767, 4.602], [7.675, 7.591, 1.149], [1.86, 2.173, 8.782], [7.254, 1.87, 10.335], [9.876, 3.72, 8.991], [4.736, 5.7, 6.013], [6.834, 0.004, 8.725], [5.997, 5.234, 0.991], [0.938, 6.707, 1.047], [8.577, 7.592, 4.649], [5.117, 0.43, 0.111], [9.76, 0.227, 6.086], [2.086, 4.781, 5.212], [4.291, 8.126, 3.459], [3.82, 8.136, 7.461], [6.657, 8.715, 2.922], [2.866, 9.302, 1.898], [10.086, 9.308, 3.9], [9.172, 1.246, 3.826], [1.764, 9.496, 7.127], [1.165, 1.123, 2.298], [7.481, 5.397, 9.592], [9.892, 6.46, 8.984]], "P": [[2.367, 8.087, 6.952], [4.334, 1.7, 6.566], [10.061, 0.327, 4.615], [5.405, 9.174, 3.755], [6.636, 0.544, 10.15], [8.346, 7.511, 6.192], [9.693, 3.898, 7.468]], "Zr": [[8.0, 7.384, 9.523], [9.334, 3.057, 2.629], [6.227, 4.533, 6.666], [3.551, 6.074, 4.519], [5.624, 9.064, 7.406], [0.166, 5.087, 0.087], [1.122, 1.067, 7.301]]}}, "structure_relaxed_by_dft": {"cubic_cell_side_angstrom": 10.394, "positions_angstrom": {"B": [[3.455, 7.43, 10.382], [7.141, 8.74, 1.606], [3.339, 8.03, 2.307], [1.043, 7.052, 2.342], [3.895, 5.173, 9.192], [3.968, 1.159, 10.293], [0.131, 6.572, 7.686], [6.246, 5.166, 10.017], [0.328, 0.944, 1.266], [2.582, 4.294, 1.681], [10.017, 10.054, 9.721], [4.581, 1.475, 3.781], [1.936, 1.139, 3.433], [6.356, 3.256, 3.695], [9.707, 8.023, 3.927], [4.871, 5.158, 1.788], [1.545, 4.285, 4.085], [2.819, 9.603, 0.593], [2.906, 2.923, 9.154]], "Li": [[9.025, 2.182, 9.735], [7.589, 5.566, 2.026], [8.653, 10.168, 7.703], [1.991, 4.019, 6.901]], "O": [[2.274, 7.225, 2.94], [3.169, 1.606, 3.512], [7.448, 3.59, 2.923], [9.814, 1.934, 1.037], [8.246, 3.829, 7.137], [2.898, 8.632, 10.014], [5.097, 2.871, 7.197], [2.45, 4.545, 3.035], [10.088, 0.659, 8.766], [10.307, 7.11, 3.165], [0.121, 2.816, 6.757], [1.567, 3.902, 0.892], [5.261, 4.901, 9.056], [2.857, 2.018, 6.45], [3.995, 7.305, 1.236], [5.687, 9.057, 5.233], [4.922, 1.368, 5.209], [7.516, 6.312, 6.488], [3.993, 2.43, 9.836], [7.709, 8.755, 6.788], [4.533, 0.446, 7.453], [9.272, 4.752, 1.463], [3.805, 4.556, 1.143], [0.09, 5.198, 7.074], [2.446, 7.631, 5.509], [6.214, 7.819, 8.839], [5.042, 0.141, 3.218], [9.224, 9.012, 9.43], [2.824, 0.523, 0.195], [9.784, 7.477, 6.781], [5.358, 2.498, 3.169], [4.945, 5.499, 3.086], [2.948, 4.262, 8.733], [0.348, 3.723, 3.891], [1.516, 7.071, 7.754], [6.395, 3.731, 4.976], [3.446, 6.388, 9.521], [0.273, 10.164, 0.553], [7.178, 9.901, 0.848], [1.191, 0.78, 4.62], [7.693, 7.599, 1.144], [1.871, 2.166, 8.788], [7.271, 1.854, 10.337], [9.888, 3.73, 9.005], [4.752, 5.707, 6.033], [6.843, 10.378, 8.735], [6.006, 5.256, 0.976], [0.92, 6.726, 1.053], [8.587, 7.641, 4.661], [5.125, 0.428, 0.088], [9.755, 0.227, 6.087], [2.102, 4.775, 5.224], [4.3, 8.134, 3.47], [3.817, 8.149, 7.474], [6.653, 8.729, 2.915], [2.853, 9.303, 1.911], [10.09, 9.345, 3.892], [9.184, 1.263, 3.827], [1.764, 9.503, 7.113], [1.188, 1.121, 2.308], [7.493, 5.419, 9.581], [9.907, 6.479, 8.987]], "P": [[2.374, 8.097, 6.952], [4.348, 1.693, 6.578], [10.058, 0.336, 4.619], [5.414, 9.179, 3.761], [6.644, 0.533, 10.155], [8.364, 7.511, 6.196], [9.711, 3.904, 7.482]], "Zr": [[8.01, 7.41, 9.518], [9.327, 3.083, 2.639], [6.241, 4.533, 6.694], [3.568, 6.073, 4.526], [5.627, 9.071, 7.416], [0.161, 5.108, 0.085], [1.126, 1.066, 7.296]]}}, "run_times": ["melt and quench on the learned potential PET-MAD-S 1.6 (with VASP's single points, to correct its pressure), 6 runs (97 to 101 atoms): 6,426 to 9,537 s each on 4 vCPUs (AMD EPYC).", "r²SCAN+rVV10 relaxation in VASP, 6 runs (97 to 101 atoms): 265 to 889 s each on 16 vCPUs (AMD EPYC, Intel Xeon).", "r²SCAN response to a field in VASP, 4 runs (97 to 101 atoms): 746 to 2,139 s each on 16 vCPUs (AMD EPYC, Intel Xeon).", "r²SCAN+rVV10 force constants in VASP, 4 runs (97 to 101 atoms): 485 to 593 s each on 16 vCPUs (AMD EPYC).", "r²SCAN+rVV10 elastic constants in VASP, 6 runs (97 to 101 atoms): 627 to 1,314 s each on 16 vCPUs (AMD EPYC).", "HSE06 levels in VASP, 4 runs (97 to 101 atoms): 131 to 209 s each on 16 vCPUs (AMD EPYC, Intel Xeon).", "r²SCAN optical spectrum in VASP, 4 runs (97 to 101 atoms): 459 to 888 s each on 16 vCPUs (AMD EPYC, Intel Xeon).", "r²SCAN response to a field in VASP (again, by damped steps, as the Born charges had missed their sum rule) (97 atoms): 983 s on 16 vCPUs (Intel Xeon)."]}